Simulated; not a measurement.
{"material": "amorphous Hf₇₇Al₁₅Zr₈ oxynitride with 22% N", "nominal_atomic_percent": {"Al": 5.49, "Hf": 28.16, "N": 13.95, "O": 49.47, "Zr": 2.93}, "how_its_cells_were_made": "The learned potential PET-MAD-S 1.6 cooled 6 melts of about 99 atoms (starting temperature 4300 to 4500 K) at 94 to 99 K/ps, with its pressure corrected to DFT's, to 45% of their starting temperature, and then to 300 K in a few ps. VASP, in r²SCAN+rVV10 without spin, then relaxed each glass's atoms and volume at 0 K. Springs kept the hot anions from pairing. So fast a quench leaves more disorder than a real glass has, and the composition may really crystallise or unmix.", "cell": "Number 6 of 6. One cell's values scatter about the glass's.", "atoms_in_the_cell": {"Al": 6, "Hf": 29, "N": 14, "O": 50, "Zr": 2}, "structure": {"method": "A learned potential's quench, last relaxed in r²SCAN+rVV10 by our DFT code.", "cubic_cell_side_angstrom": 10.623, "positions_angstrom": {"Al": [[0.87, 7.8, 5.48], [4.08, 5.45, 0.61], [3.07, 2.93, 9.23], [1.46, 4.81, 10.39], [2.51, 2.89, 1.66], [4.07, 7.56, 8.24]], "Hf": [[9.73, 6.52, 8.12], [3.26, 0.15, 10.24], [6.07, 9.92, 6.9], [1.52, 8.87, 2.43], [6.97, 10.31, 3.01], [9.92, 3.31, 2.16], [6.61, 5.21, 6.87], [9.56, 9.66, 7.66], [2.18, 5.27, 6.77], [1.56, 2.6, 4.84], [4.54, 8.37, 1.64], [5.26, 2.67, 1.43], [1.51, 7.78, 9.98], [7.4, 5.24, 2.12], [7.59, 7.81, 4.91], [7.96, 2.04, 7.26], [6.93, 2.71, 4.32], [0.04, 1.71, 9.25], [2.42, 10.32, 7.09], [6.88, 0.03, 10.2], [8.73, 8.08, 1.93], [3.83, 0.7, 4.01], [4.39, 4.94, 4.16], [10.05, 10.5, 0.83], [1.8, 5.52, 2.64], [6.82, 7.17, 9.55], [9.85, 0.22, 4.59], [7.44, 3.68, 9.97], [9.73, 4.82, 5.23]], "N": [[1.07, 3.95, 1.37], [5.55, 1.36, 3.1], [8.04, 9.96, 1.19], [3.48, 9.38, 3.29], [3.46, 1.2, 8.39], [6.64, 1.96, 0.15], [3.64, 4.33, 2.18], [8.59, 4.28, 0.93], [9.24, 0.79, 6.48], [3.55, 2.06, 0.39], [2.23, 6.43, 0.82], [8.61, 9.23, 3.77], [10.59, 8.42, 0.94], [0.34, 6.27, 6.33]], "O": [[2.61, 6.56, 8.32], [4.23, 0.21, 6.06], [1.22, 0.35, 10.44], [1.27, 3.24, 9.29], [3.3, 3.72, 7.53], [5.88, 4.63, 0.52], [0.02, 4.94, 3.48], [8.97, 2.81, 8.86], [2.38, 4.58, 4.52], [2.44, 1.79, 3.02], [0.3, 8.23, 8.35], [6.73, 0.7, 8.24], [8.13, 3.67, 6.05], [10.41, 9.13, 5.77], [0.54, 3.7, 6.21], [1.19, 7.4, 3.73], [9.15, 0.06, 9.47], [7.63, 6.86, 0.76], [0.72, 0.28, 7.95], [6.31, 8.38, 2.49], [0.36, 10.41, 2.75], [7.88, 5.48, 8.72], [3.24, 4.52, 10.01], [8.53, 7.98, 8.79], [0.32, 5.87, 9.54], [7.8, 8.98, 6.6], [5.5, 6.38, 8.15], [8.36, 6.25, 6.23], [2.4, 8.59, 5.91], [10.48, 2.19, 3.89], [3.66, 2.48, 5.13], [8.39, 3.98, 3.59], [8.17, 1.2, 3.73], [5.08, 10.1, 0.56], [5.58, 3.97, 5.6], [9.98, 1.88, 0.7], [8.37, 6.6, 3.35], [3.61, 6.2, 5.77], [3.02, 9.02, 8.84], [6.01, 9.31, 4.82], [4.87, 7.04, 0.1], [6.42, 1.47, 5.92], [5.99, 4.03, 3.04], [1.63, 0.68, 5.42], [4.74, 8.44, 6.88], [5.98, 6.5, 5.07], [6.11, 8.99, 8.99], [2.68, 9.03, 0.73], [4.1, 6.75, 3.15], [6.26, 3.44, 8.04]], "Zr": [[4.19, 8.04, 4.91], [4.65, 2.28, 6.89]]}}, "density": {"method": "The volume that VASP's r²SCAN+rVV10 gave after the learned potential's quench.", "known_error": "It was 4% from the measured density (root mean square) in 45 oxide glasses and dense films.", "g_per_cm3": 9.03}, "thermal_conductivity": {"method": "Calculated by the harmonic theory of Allen and Feldman, in r²SCAN+rVV10 without spin, by our plane-wave PAW DFT code. That relaxed the cell's atoms again at its volume, to 0.003 eV/Å, and found its force constants by perturbation theory, at 500 eV and Γ. They were interpolated to 4×4×4 wavevectors, with the long-ranged forces of the Born charges. A mode's diffusivity sums its couplings to the others by the heat flux, and we gave that sum's delta function a Gaussian's standard deviation of 1.2 meV, which is four spacings of the lower half of the modes. The modes have Bose–Einstein statistics, and the structure is frozen at every temperature. Anharmonicity, the long free paths of sound waves, any electrons' heat and a film's interfaces are left out.", "known_error": "It usually reads low, and it failed its check on films. For about 55 bulk oxide glasses at room temperature, it gave a median 0.8 of the measured value, and 0.65 to 1.1 for eight in ten. About a quarter of those were measured as diffusivities, which we multiplied by our own heat capacities. For 19 oxide and nitride films the median was 0.8 too, but that range was 0.5 to 1.6, and it predicted the changes between one laboratory's films no better than assuming none. In–Zn and In–Ga–Zn oxides read 0.45 to 0.75, and no oxide of Hf or Zr could be checked. Other temperatures are nearly unchecked, and the cold values can be much lower still, as Si₃N₄'s was at 100 K.", "at_300_k_w_per_m_k": 0.878, "along_x_y_and_z_at_300_k_w_per_m_k": [0.848, 0.896, 0.889], "by_temperature_w_per_m_k": {"100 K": 0.418, "150 K": 0.583, "200 K": 0.713, "250 K": 0.808, "300 K": 0.878, "400 K": 0.965, "500 K": 1.01, "600 K": 1.04}}, "dielectric_response": {"method": "Perturbation theory in r²SCAN+rVV10 by our DFT code, on a shifted 2×2×2 mesh, with the ions' part from the harmonic modes at Γ. One soft mode can dominate that part in a cell.", "known_error": "These weren't themselves checked against measurements. In 356 oxide cells both constants were a median 2% above those of a method in VASP, whose static constant erred by about 25% against measured oxides. That one was 1.6 to 1.8 times too high for five of nine films with much La or Zr, and only 0.4 to 0.6 of the four highest measured constants, those of Nb₂O₅, SrTa₂O₆, LaLuO₃ and a bismuth borate.", "electronic_dielectric_constant": 4.99, "static_dielectric_constant": 25.4, "mean_born_charges_e": {"Al": 3.04, "Hf": 4.93, "N": -3.1, "O": -2.56, "Zr": 5.15}}, "run_times": ["r²SCAN+rVV10 relaxation, perturbation theory with a field and Allen–Feldman sums in our DFT code (101 atoms): 798 s on 16 vCPUs (AMD EPYC)."]}